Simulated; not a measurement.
{"formula": "HfCuSiAs", "space_group": "P4/nmm", "property": "Seebeck coefficient against doping and temperature", "of": {"carriers": "holes"}, "method": {"name": "Boltzmann equation at a constant relaxation time, on r²SCAN's bands with spin–orbit coupling", "program": "The DFT code and BoltzTraP2 26.3.1", "known_error": "In our tests on six undoped semimetals at 300 K, it had the wrong sign in four, and missed the measured coefficients by 9 to 177 μV/K. In later tests with the DFT code on ScAs and WSi₂, whose bands overlap by over 1 eV, it had the right signs, and missed their small coefficients by up to 7 μV/K. Our only test on a doped crystal whose bands overlap by over 0.1 eV in r²SCAN was Cu₃SbSe₄, which is really a semiconductor, and there it missed measured coefficients by up to 340 μV/K. Our checks add no k-points between the lines that a note describes, so a value can occasionally be off by several times what they show, above all where many bands cross near an edge, as in a supercell."}, "notes": ["Each mass is that of one parabolic band with as many holes and the same conductivity or Seebeck coefficient. Those are of the holes alone, and count the undoped crystal's own among them.", "The values without an axis are for grains of all orientations side by side.", "While one sign of carrier conducts, the coefficient depends on how the relaxation time changes with energy, and not on its length. The second set of values has scattering in proportion to the density of states, which in doped crystals missed measurements by more, nearly always falling short, and sometimes had the wrong sign. Among undoped semimetals it had the measured sign in CoSi, NbP, NbAs, TaAs and ScAs, but on r²SCAN's bands not in Fe₂VAl.", "Doping only moves the Fermi level in the static crystal's bands, which is crude at 10²¹ per cm³. Phonon drag and polarons are left out, and whether the crystal can be so doped or so heated isn't calculated."], "caution": "Some of these results are doubtful; see the notes after them.", "values": {"net_doping_per_cm3": [1e+18, 1e+19, 1e+20, 1e+21], "seebeck_coefficient_microvolt_per_K": {"300 K": [-5, -6, -6, -15], "600 K": [-13, -13, -14, -19], "900 K": [-17, -18, -18, -16]}, "seebeck_coefficient_with_scattering_by_density_of_states_microvolt_per_K": {"300 K": [4, 4, 4, -6], "600 K": [5, 5, 4, -6], "900 K": [4, 4, 3, -7]}, "seebeck_coefficient_by_axis_microvolt_per_K": {"a": {"300 K": [-6, -6, -7, -18], "600 K": [-14, -14, -15, -23], "900 K": [-19, -19, -20, -20]}, "c": {"300 K": [-1, -1, -1, 2], "600 K": [-4, -3, -3, 7], "900 K": [-6, -6, -4, 11]}}, "conductivity_over_relaxation_time_1e18_per_ohm_m_s": {"300 K": [240, 240, 240, 210], "600 K": [240, 240, 240, 210], "900 K": [240, 240, 230, 210]}, "conductivity_over_relaxation_time_by_axis_1e18_per_ohm_m_s": {"a": {"300 K": [330, 330, 330, 280], "600 K": [320, 320, 320, 270], "900 K": [310, 310, 310, 280]}, "c": {"300 K": [76, 76, 76, 77], "600 K": [78, 78, 78, 79], "900 K": [81, 81, 80, 82]}}, "undoped_seebeck_coefficient_microvolt_per_K": {"300 K": -5, "600 K": -13, "900 K": -17}, "undoped_seebeck_coefficient_with_scattering_by_density_of_states_microvolt_per_K": {"300 K": 4, "600 K": 5, "900 K": 4}, "undoped_seebeck_coefficient_by_axis_microvolt_per_K": {"a": {"300 K": -6, "600 K": -14, "900 K": -19}, "c": {"300 K": -1, "600 K": -4, "900 K": -6}}, "undoped_conductivity_over_relaxation_time_1e18_per_ohm_m_s": {"300 K": 240, "600 K": 240, "900 K": 240}, "undoped_conductivity_over_relaxation_time_by_axis_1e18_per_ohm_m_s": {"a": {"300 K": 330, "600 K": 320, "900 K": 310}, "c": {"300 K": 76, "600 K": 78, "900 K": 81}}, "undoped_carriers_of_each_sign_per_cm3": {"300 K": 7.4e+20, "600 K": 7.9e+20, "900 K": 8.8e+20}, "fermi_level_below_the_valence_band_top_eV": {"300 K": [0.46, 0.46, 0.47, 0.58], "600 K": [0.46, 0.47, 0.48, 0.58], "900 K": [0.47, 0.47, 0.48, 0.58]}, "conductivity_mass_in_electron_masses": {"300 K": [0.18, 0.19, 0.19, 0.25], "600 K": [0.2, 0.2, 0.2, 0.26], "900 K": [0.22, 0.22, 0.22, 0.28]}, "seebeck_mass_in_electron_masses": {"300 K": [0.46, 0.46, 0.45, 0.39], "600 K": [0.48, 0.48, 0.47, 0.47], "900 K": [0.51, 0.51, 0.52, 0.56]}, "overlap_of_these_bands_eV": 0.69}, "structure": {"origin_choice": 2, "cell": {"a": 3.622, "c": 9.675}, "sites": [["Hf", "2c", 0.25, 0.25, 0.2813], ["Cu", "2a", 0.75, 0.25, 0], ["Si", "2b", 0.75, 0.25, 0.5], ["As", "2c", 0.25, 0.25, 0.8211]], "relaxed_in": "r²SCAN", "starting_structure": "a calculated one from the Materials Project"}, "ground_state": {"method": "r²SCAN", "program": "dft", "energy_above_hull_meV_per_atom": 12, "magnetic_order": "none"}, "notes_on_the_results": {"notes": ["The undoped crystal's own electrons and holes change the coefficient by 10 μV/K or more up to 10²¹ per cm³ at 300 K, up to 10²¹ at 600 K and up to 10²¹ at 900 K, and the second set's often at heavier doping and lower temperature too. Those values, of which some even have their sign reversed, hang on the overlap, and on giving electrons and holes the same relaxation time. r²SCAN can close a real gap.", "The bands have an overlap of 0.69 eV, against an overlap of 0.77 eV without spin–orbit coupling. A narrow gap or an overlap can change much with the method, and these results with it.", "Within 0.3 eV of their top, the valence bands have maxima at a point near k = (0.17, 0.17, 0.46) (4 valleys). Here k is in the reciprocal axes of the conventional cell. Valleys with a barrier of under 15 meV between them count as one. Where two bands cross, the interpolation can make the crossing look like a valley.", "The sums count the calculated bands' states within 1.2 eV of the band edges, with BoltzTraP2's limit on the Fermi function's argument (fd._FD_XMAX) set to 60. For the second set, our script finds the mean squared velocity at each energy in bins of 0.005 meV, on up to eight randomly shifted k-meshes.", "BoltzTraP2 interpolated the bands from 1,992 k-points that symmetry leaves distinct, and misses further points in and around the overlap by about 8 meV. The crystal's lattice planes lie up to 9.7 Å apart, so each k-point near a band edge was put on a line of 12 across the zone, at right angles to those planes. As a check, the sums were repeated with lines of half as many, and with a Fourier series that is smoother from one line to the next, and on a coarser mesh of the interpolated bands, each time with other random shifts. That changes the given tables of Seebeck coefficients and conductivities by 2% or less, with a coefficient's size taken as at least 86 μV/K and at most 500.", "If the real crystal has a gap, even HSE06 may leave it too narrow or closed, since the structure was relaxed without one, which can move the bonds that set it.", "The undoped values hang on the overlap, and the coefficient above all on the assumption that electrons and holes have the same relaxation time. At 300, 600 and 900 K the two sets disagree even in its sign, so the bands alone don't settle it.", "No doping that was calculated gives the coefficient the carriers' own sign, so they have no power factor."]}, "run_times": {"this_property": ["r²SCAN+SOC single point with band energies, 4 runs (8 atoms, 384 k-points): from 17 s (bands at 42 k-points) to 76 s (bands at 260 k-points) on 16 vCPUs (AMD EPYC), summing to 2.9 min.", "r²SCAN+SOC single point with band energies, 6 runs (8 atoms, 384 k-points): from 1.7 min to 3.9 min (both of those: bands at 212 k-points) on 4 vCPUs (Intel Xeon), summing to 14 min.", "BoltzTraP2, band interpolation and Boltzmann transport, 4 runs (8 atoms, 7 bands): from 48 s to 1.8 min (both of those: 1,992 irreducible k-points) on 4 vCPUs (AMD EPYC), summing to 5.3 min.", "BoltzTraP2, band interpolation and search for valleys (8 atoms, 7 bands, 724 irreducible k-points): 19 s on 4 vCPUs (AMD EPYC).", "Together these used 2.1 vCPU-hours."]}}